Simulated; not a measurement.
{"formula": "ErMnO3", "space_group": "Pnma", "property": "electric field gradients and quadrupole couplings", "method": {"name": "r²SCAN+U (U = 1.7 eV on Mn)", "program": "our DFT code", "known_error": "In our tests on 74 crystals, none a known magnet or with a U, 83 quadrupole couplings lay typically 10% from the measured ones, but small ones can be far off, and in four salts with nearly degenerate d orbitals Fe's Mössbauer splittings were mostly 1.6 to 3 times too large."}, "notes": ["The gradients are for atoms at rest. Vzz is the tensor's principal value of largest size. A coupling is the size of eQVzz/h, for the isotope's tabulated quadrupole moment Q (Stone, IAEA, INDC(NDS)-0833, 2021). A site's number counts its element's sites in the structure's order.", "The gradients are those of the magnetic state, whose order, uneven filling of the orbitals or slight distortion can give a site a gradient or an asymmetry that the structure's symmetry forbids. Where it makes a site's atoms differ, the largest is given. An NQR line leaves out the hyperfine field of that order, which would split it.", "Any hyperfine field from the 4f moments of Er is left out.", "The remaining notes are on the crystal's structure and ground state.", "A real form can lie above another if it is made at high pressure or temperature. DFT can also misrank two forms, as r²SCAN puts rutile above anatase, and hcp Co above bcc.", "Er is calculated as trivalent, with its 4f electrons held in the core, so their moment and levels are left out. Its PAW file is pslibrary's, regenerated with an added f projector that was set by agreement with VASP.", "In our tests on oxides, the gap in r²SCAN with a U missed measured ones by 0.5 eV on average, and was about as often too wide as too narrow.", "r²SCAN+U can choose the wrong magnetic order, or give one to a crystal that really has none."], "caution": "The crystal's structure or ground state is in some doubt; see the notes after the results.", "values": {"sites": {"Er": {"Vzz_1e21_V_per_m2": null}, "Mn": {"Vzz_1e21_V_per_m2": -1.06, "asymmetry": 0.46, "Vzz_axis": "at 58° to its shortest bond (to O)", "isotope": "55Mn", "quadrupole_coupling_size_MHz": 8.47, "highest_NQR_line_MHz": 2.45}, "O1": {"Vzz_1e21_V_per_m2": 5.39, "asymmetry": 0.4, "isotope": "17O", "quadrupole_coupling_size_MHz": 3.34, "highest_NQR_line_MHz": 0.971}, "O2": {"Vzz_1e21_V_per_m2": 5.48, "asymmetry": 0.43, "isotope": "17O", "quadrupole_coupling_size_MHz": 3.39, "highest_NQR_line_MHz": 0.984}}}, "structure": {"cell": {"a": 5.8, "b": 7.338, "c": 5.226}, "sites": [["Er", "4c", 0.0853, 0.25, 0.4809], ["Mn", "4a", 0, 0, 0], ["O", "4c", 0.4568, 0.25, 0.6209], ["O", "8d", 0.1719, 0.5568, 0.699]], "relaxed_in": "r²SCAN+U (U = 1.7 eV on Mn)", "starting_structure": "a calculated one from the Materials Project"}, "ground_state": {"method": "r²SCAN+U", "program": "our DFT code", "energy_above_hull_meV_per_atom": 21, "magnetic_order_without_4f_moments": "ferromagnetic"}, "notes_on_the_results": {"notes": ["In 10²¹ V/m², Vzz comes out as −15.5 (asymmetry 0.15) at Er. That isn't given as a value, since the 4f electrons are frozen as a round shell, which leaves out their own gradient.", "By Löwdin's projections, Mn's d orbitals hold 5.06 electrons, and dxy + dx²−y² − (dxz + dyz)/2 − dz² is −0.12, with z along the axis of Vzz. These counts move charge from anions to cations, so they compare only between sites with like neighbours, and to about 0.03 electron. A positive imbalance makes Vzz more positive, but uneven p orbitals, which aren't counted, often outweigh it.", "The remaining notes are on the crystal's structure and ground state.", "The crystal lies 21 meV per atom above another structure of this formula, a measured one (COD 2200261) in space group P6_3cm.", "The gap depends on the magnetic order: on the k-points of the final runs in r²SCAN+U, an order with opposed spins at +3.9 meV per Mn has a gap about 0.8 eV wider than the given order's.", "The electrons with a U may settle in several states, and this is the lowest that a search found in this cell."]}, "run_times": {"this_property": ["Our DFT code, r²SCAN+U single point with electric field gradients (20 atoms, 192 k-points, spin-polarised): 30 s on 16 vCPUs (AMD EPYC).", "Our DFT code, r²SCAN+U single point (20 atoms, 192 k-points, spin-polarised): 30 s on 16 vCPUs (AMD EPYC).", "Together these used 16 vCPU-minutes."]}}